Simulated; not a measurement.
{"formula": "K3Sc2US6", "space_group": "C2/m", "property": "band gap", "method": {"name": "HSE06, without phonons or spin–orbit coupling", "program": "dft", "known_error": "We have no test on such magnets, and in our tests on four magnetic dioxides of actinides HSE06 missed the measured gap by 0.3 eV on average."}, "notes": ["Whether the gap is direct is judged in the zone of the magnetic cell, which is twice as large as the crystal's primitive cell and folds its bands.", "Spin–orbit coupling, which is left out, splits a partly filled f shell, and may change this gap markedly.", "The remaining notes are on the crystal's structure and ground state.", "A partly filled 5f shell has several states in r²SCAN, and a calculation can end in one that is up to 0.1 eV per atom above the lowest, with another gap and another ranking of the magnetic orders.", "The ground state's moments on uranium are the spins alone, without the orbital moments that spin–orbit coupling brings. The real moments on uranium, and their order, may be quite different, or they may vanish.", "r²SCAN puts the filled 5f levels of uranium too high and the empty ones too low, so the real gap may be much wider than r²SCAN's.", "r²SCAN can choose the wrong magnetic order, or give one to a crystal that really has none."], "structure": {"cell": {"a": 6.829, "b": 11.827, "c": 7.648, "beta": 107.36}, "sites": [["K", "2a", 0, 0, 0], ["K", "4g", 0, 0.3357, 0], ["Sc", "4h", 0, 0.167, 0.5], ["U", "2d", 0, 0.5, 0.5], ["S", "4i", 0.2146, 0, 0.697], ["S", "8j", 0.2417, 0.3245, 0.6977]], "relaxed_in": "r²SCAN", "starting_structure": "a calculated one from the Alexandria database"}, "values": {"band_gap_eV": 1.02, "gap_type": "indirect, but nearly direct", "least_direct_gap_eV": 1.03, "band_gap_with_spin_orbit_eV": null}, "ground_state": {"method": "r²SCAN", "program": "dft", "energy_above_hull_meV_per_atom": 14, "band_gap_eV": 0.26, "band_gap_with_spin_orbit_eV": 0.19, "magnetic_order": "antiferromagnetic"}, "notes_on_the_results": {"notes": ["HSE06 with spin–orbit coupling isn't set up here for magnets. The change that the coupling makes in r²SCAN would leave a gap of 0.95 eV, but what it does to this partly filled shell there needn't hold in HSE06."]}, "run_times": {"this_property": ["HSE06 single point with band energies, with its SCF unconverged, 3 runs (24 atoms, 18 k-points, bands at 7 k-points, spin-polarised): 2.1 to 10 min each on 32 vCPUs (Intel Xeon), summing to 17 min.", "HSE06 single point with band energies (24 atoms, 18 k-points, bands at 7 k-points, spin-polarised): 37 min on 32 vCPUs (Intel Xeon).", "PBEsol+U single point, with its SCF unconverged (24 atoms, 6 k-points, spin-polarised): 12 min on 4 vCPUs (Intel Xeon).", "PBEsol+U single point, 2 runs (24 atoms, 6 k-points, spin-polarised): 16 s to 18 min each on 4 vCPUs (Intel Xeon).", "PBEsol+U search for the lowest filling of the orbitals (24 atoms, 6 k-points, spin-polarised, light settings): 7.2 min on 4 vCPUs (Intel Xeon).", "Together these used 31 vCPU-hours."]}}